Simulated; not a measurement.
{"formula": "CoSb3", "space_group": "Im-3", "property": "the elastic constants, and the bulk, shear and Young's moduli, in a hybrid", "method": {"name": "small strains in a hybrid, starting from the crystal as relaxed in B3LYP", "program": "dft", "run_in": "B3LYP", "as_run": ["The DFT code strained the relaxed crystal in B3LYP. Its stresses aren't corrected for its coarse k-mesh, since r²SCAN's gap is so narrow that a strain may close it."], "in_general": "The crystal is strained slightly along each independent direction, in the hybrid that relaxed it and its own magnetic order. Each cell's atoms are relaxed on a coarse k-mesh, and r²SCAN's change of stress on a fine one corrects for that, except in a magnetic or correlated insulator, or where a strain nearly closes r²SCAN's gap. The moduli are Hill's means at 0 K. The DFT code relaxes the crystal and each strained cell's atoms, and gives the stresses. Our own scripts combine them and fit the constants."}, "caution": "Some of these results are doubtful; see the notes after them.", "structure": {"cell": {"a": 9.187}, "sites": [["Co", "8c", 0.25, 0.25, 0.25], ["Sb", "24g", 0, 0.1569, 0.3355]], "relaxed_in": "B3LYP", "starting_structure": "a measured one from the Crystallography Open Database"}, "values": {"bulk_modulus_in_GPa": 77, "shear_modulus_in_GPa": 62, "Young's_modulus_in_GPa": 146}, "notes_on_the_results": {"notes": ["The DFT code strained the relaxed crystal in B3LYP. Its stresses aren't corrected for its coarse k-mesh, since r²SCAN's gap is so narrow that a strain may close it.", "Elastic constants in GPa (atoms relaxed under strains of about 1%): C₁₁ = 176, C₁₂ = 27.8, C₄₄ = 54.5.", "A polycrystal, by Hill's mean: bulk modulus 77.2 GPa, shear modulus 61.7 GPa, Young's modulus 146 GPa, Poisson's ratio 0.18."]}, "run_times": {"this_calculation": ["B3LYP relaxation in a fixed cell for the elastic constants, 3 runs (16 atoms, 3×3×3 k-mesh): from 90 s (3 steps) to 10 min (4 steps) on 16 vCPUs, summing to 21 min."]}}